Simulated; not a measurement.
{"fragment": "CH3C(O)CHC(CH2)O", "formula": "C5H6O2", "covered_by": "Si*, 25 in the cell, or 15.8 a nm²", "face": "PtSi(011)", "about": "Part of a network of reactions for the thermal atomic layer deposition of PtSi on itself. The slab was cut from the crystal at rev-vdW-DF2's lattice (a = 5.657, b = 3.626, c = 5.967 Å), and is 8.2 Å thick, with its lowest 50% of atoms held and Si outermost. In rev-vdW-DF2 it had the lowest surface energy of 37 endings of 9 low-index faces that aren't polar, each in its smallest cell, at chemical potentials midway between those of the film's equilibria with its two neighbouring solids. In rev-vdW-DF2's tests of this slab with Cl, CO and an adatom, a finer k-mesh than the energies' moved an energy of adsorption by up to 0.02 eV (1.4%), and more held layers by 0.11 eV (9.7%), where the percentages are of those energies' mean size.", "method": "Plane-wave PAW DFT in our DFT code. rev-vdW-DF2 made the structures and vibrations, from starts that learned potentials proposed, and r²SCAN+rVV10, optB88-vdW and RPBE are single points on those structures. optB88-vdW is close kin to rev-vdW-DF2, so their agreement shows little. RPBE has no dispersion, so it binds large fragments too weakly, to the slab and to each other. A star marks what is adsorbed. Energies are electronic, with no zero-point energy unless they say so. PET-MAD ran with D3 dispersion. The slab is Pt48Si48, with its lowest 48 atoms held, in a cell of 1.58 nm² by 27.5 Å, with a dipole correction. Its k-mesh is 2×2 shifted for structures and 2×2 shifted for energies, which are extrapolated from a Gaussian smearing of 0.2 eV. Each energy had a search for lower electronic states. rev-vdW-DF2's also tested for a magnet, and the other methods have spin only where it found one. In a bond or a structure the slab's atoms are marked (s) and the layer's (l), and z is from the slab's highest atom under the layer alone. Atoms count as bonded within 1.22 times the sum of their covalent radii plus 0.1 Å, and hollows of different stacking aren't told apart. Wavenumbers are with the slab held still, so by the reduced mass the stretch of a bond to one of its atoms is too low, by up to about half where that atom is much the lighter. The layer is held still too, so the stretch of a heavy atom's bond to one of its light atoms can be several times too low. The layer serves as the surface. Its atoms stay near their places in the lowest arrangement found in which all touch the slab, and none of the slab's moves by over about 1.8 Å. Each energy is taken against that layer alone. Whatever the equation names is added to the whole layer. Whether such a layer would form, or last at a process's temperature, isn't tested here.", "the_layer_alone_in_rev-vdW-DF2": {"copies_by_their_bonds": {"Si to 1 Pt and 1 Si": 13, "Si to 1 Si": 7, "Si to 1 Pt and 2 Si": 2, "Si to 2 Pt and 1 Si": 2, "no bond to the slab": 1}, "contacts_of_bonding_length_between_copies": {"Si–Si": 39}, "it_rebuilds_the_face": "It moves atoms of the slab by up to about 0.8 Å."}, "known_errors": ["Against 9 binding energies of H, O and small molecules on Ru, Rh and Ir, derived from measurements, the mean absolute error was 0.33 eV (29% of the mean size) in rev-vdW-DF2, 0.49 (43%) in r²SCAN+rVV10, 0.33 (29%) in optB88-vdW and 0.29 (25%) in RPBE. In rev-vdW-DF2, all of them were too strong. RPBE's error is mostly that of NH₃ and two alkanes, which it binds too weakly or not at all. In rev-vdW-DF2, 7 differences between them of over 0.2 eV (0.61 on average) were 25% off, and 100% had the right sign. So rev-vdW-DF2 missed our pass mark (0.2 eV and 25%, with differences under 50% off and 85% right in sign). Trends between faces are barely tested. No measured case had a halogen, a precursor or a large ligand, or was on Mo or a compound.", "That check is of clean faces. Among spectators only two values were checked, water's binding among O on Ru and CO's barrier to burning among O on Rh (with 0.44 of a layer, against the measured 0.5), and the mean absolute error was 0.18 eV (20% of the mean size) in rev-vdW-DF2, 0.33 (37%) in r²SCAN+rVV10, 0.18 (21%) in optB88-vdW and 0.27 (30%) in RPBE. These are too few for a pass.", "A lower arrangement may exist. A fragment that is no step's reactant has seldom had such a start.", "Of 161 random states and tops on covered faces, a search twice as long from another seed found one lower by over 0.1 eV for 29 (18%), by 1.12 eV at most, and only a higher one for 25. It found one for 1 of the 2 that had none.", "In 14 random cases with no spin in the narrower cells, VASP's r²SCAN+rVV10 gave the saddles' heights over their two ends within 0.008 eV of this program's on average (1.0% of their mean size), and 0.04 eV at worst."], "search": "The learned potential PET-MAD relaxed 112 starts, and then 96 changes to the lowest. Another learned potential relaxed the lowest again, with more starts. DFT relaxed 6 of the proposed structures. The given state is from one that was taken from the path of a step.", "reaction": "5 CH4(g) + 2 H2O(g) → CH3C(O)CHC(CH2)O* + 9 H2(g)", "its_energy_eV": {"covered": {"rev-vdW-DF2": 3.85, "r²SCAN+rVV10": 4.46, "optB88-vdW": 3.33, "RPBE": 5.81, "range": "2.48 eV, 57% of their mean size (1.13 eV without RPBE)", "signs": "agree"}, "clean": {"rev-vdW-DF2": 3.4, "r²SCAN+rVV10": 3.7, "optB88-vdW": 3.23, "RPBE": 5.56}}, "rise_from_the_clean_face_eV": {"rev-vdW-DF2": 0.44, "r²SCAN+rVV10": 0.77, "optB88-vdW": 0.1, "RPBE": 0.25, "range": "0.67 eV, 172% of their mean size (0.67 eV without RPBE)", "signs": "agree"}, "in_rev-vdW-DF2": {"bonded": "C to 1 Si (×2); O to 1 Si (×2)", "bonded_on_the_clean_face": "C to 1 Si; O to 1 Si (×2)", "bonds_to_the_slab_Å": {"C1–Si(l)": [1.92], "C4–Si(l)": [2.02], "O5–Si(l)": [1.69], "O13–Si(l)": [1.69]}, "own_bonds_Å": {"C1–C4": 1.56, "C4–O5": 1.47, "C4–C6": 1.51, "C6–C8": 1.35, "C8–C9": 1.49, "C8–O13": 1.37}, "bader_charge_e": -2.74, "bader_charges_e": {"C1": -0.64, "C4": -0.1, "O5": -1.29, "C6": -0.03, "C8": 0.5, "C9": 0.04, "O13": -1.35}, "work_function_eV": {"the_layer_alone": 4.58, "with_it": 4.27}, "structure_Å": "C1 0.00 0.00 3.97; H2 -0.59 -0.68 4.61; H3 0.91 0.25 4.54; C4 -0.84 1.30 3.76; O5 -2.27 0.98 3.82; C6 -0.52 2.27 4.87; H7 0.18 1.91 5.63; C8 -1.01 3.51 5.08; C9 -0.69 4.34 6.28; H10 -1.62 4.59 6.82; H11 -0.24 5.29 5.96; H12 0.00 3.82 6.96; O13 -1.89 4.14 4.23; Si(l) 0.51 -0.88 2.34; Si(l) -0.53 2.26 2.02; Si(l) -3.06 0.58 2.38; Si(l) -1.52 4.34 2.59"}, "doubts": ["Some of these results are doubtful; see the notes after them."], "notes_on_the_results": {"doubts": ["CH3C(O)CHC(CH2)O* moves an atom of the slab or the layer by 1.2 Å, so it doesn't simply lie on the face as that was cut."]}, "run_times": ["a search for a fragment's layers with the learned potential PET-MAD (124 atoms): 2,722 s on 16 vCPUs (AMD EPYC).", "anneals by molecular dynamics, and relaxations with a learned potential, and not DFT (121 atoms): 119 s on one shared H100.", "relaxations with a learned potential, and not DFT, 2 runs (121 to 134 atoms): 1 to 43 s each on one shared H100.", "rev-vdW-DF2 relaxation of a slab in our DFT code, 11 runs (121 to 134 atoms): 130 to 866 s each on 16 vCPUs (AMD EPYC, Intel Xeon).", "rev-vdW-DF2 single point on a slab in our DFT code, with a search for lower electronic states, 4 runs (121 to 134 atoms): 43 to 455 s each on 16 vCPUs (AMD EPYC, Intel Xeon).", "a search for a fragment's poses with the learned potential PET-MAD (134 atoms): 1,939 s on 16 vCPUs (AMD EPYC).", "r²SCAN+rVV10 single point on a slab in our DFT code, with a search for lower electronic states, 2 runs (121 to 134 atoms): 398 to 677 s each on 16 vCPUs (Intel Xeon).", "optB88-vdW single point on a slab in our DFT code, with a search for lower electronic states, 2 runs (121 to 134 atoms): 41 to 73 s each on 16 vCPUs (AMD EPYC).", "RPBE single point on a slab in our DFT code, with a search for lower electronic states, 2 runs (121 to 134 atoms): 62 to 80 s each on 16 vCPUs (Intel Xeon).", "rev-vdW-DF2 force constants of an adsorbate by finite differences in our DFT code, 3 runs (134 atoms): 749 to 897 s each on 16 vCPUs (AMD EPYC, Intel Xeon)."]}